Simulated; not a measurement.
{"formula": "Ag2Au3Zn2", "space_group": "C2/m", "property": "optical response and colour of a metal", "method": {"name": "r²SCAN", "program": "dft", "known_error": "In our tests on 21 metals, its reflectance near 633 nm missed the measured one by 4 percentage points in the median, but by 19 to 28 in copper, TiN and AuAl₂, and in an earlier test by 38 in VN."}, "notes": ["The spectrum is that of independent particles, without local fields or spin–orbit coupling. The free electrons' damping isn't calculated, but taken as 0.1 eV. The transitions between bands are smeared by 0.1 eV, and their lifetimes, which would smooth peaks and dips, are left out.", "A reflectance is a flat surface's at normal incidence, and the colour is that of its mirror reflection in daylight. They and ε are means over polarisations. The film is free-standing and has that mean ε, and the sunlight is AM1.5G. The sphere is far smaller than the wavelength, and a value for a range is a mean over photon energy.", "r²SCAN puts the filled d bands of Ag and Au too high, so any transitions from them begin too low, in a true metal by some tenths of an eV.", "The lowest plasmon is taken as the first energy at which ε₁ rises through zero with an ε₂ under 2, or under 5 if that zero is sharp."], "structure": {"cell": {"a": 8.929, "b": 4.052, "c": 6.482, "beta": 100.13}, "sites": [["Ag", "4i", 0.4189, 0, 0.2669], ["Au", "2a", 0, 0, 0], ["Au", "4i", 0.1415, 0, 0.4307], ["Zn", "4i", 0.2905, 0, 0.8411]], "relaxed_in": "r²SCAN", "starting_structure": "a calculated one from the Alexandria database"}, "values": {"unscreened_plasma_energy_of_free_electrons_eV": 7.92, "least_unscreened_plasma_energy_over_polarisations_eV": 7.28, "polarisation_of_plasmon_and_onset": "in the direction in which the crystal conducts best", "lowest_plasmon_eV": null, "interband_onset_eV": null, "reflectance_percent": {"450 nm": 61, "550 nm": 77, "633 nm": 86, "650 nm": 87}, "permittivity_at_633_nm": {"ε1": -17, "ε2": 6.5}, "interband_ε2": {"0.5 eV": 79, "0.75 eV": 60, "1 eV": 31, "1.25 eV": 18, "1.5 eV": 11, "2 eV": 5.7, "3 eV": 6.2, "5 eV": 4.0}, "plasmonic_quality_−ε1/ε2_at_633_nm": 2.7, "colour_CIELAB": {"L*": 91, "a*": 0, "b*": 13, "C*": 13}, "sunlight_absorbed_by_an_opaque_piece_percent": 18, "daylight_through_a_10_nm_film_percent": 40, "width_of_hyperbolic_range_eV": 0.0, "absorption_of_a_small_sphere_in_water_um2_per_um3": {"400 to 700 nm": 26, "700 to 1350 nm": 1.3}, "mean_interband_ε2_from_800_to_2500_nm": 36}, "ground_state": {"method": "r²SCAN", "program": "dft", "energy_above_hull_meV_per_atom": 43, "magnetic_order": "none"}, "notes_on_the_results": {"notes": ["The free electrons' plasma energy is 7.92 eV (8.7 nearly perpendicular to the bc plane, 7.7 along b and 7.3 at 8° from c). The plasmon is given for light polarised in the direction in which the crystal conducts best. That polarisation's ε₁ first rises through zero at 7.03 eV, but with an ε₂ of 3.2 that is too damped to count as a plasmon. With such a loss a zero counts only if its width is under a fifth of its energy, and this one's width is more than that energy. That polarisation has no plasmon up to 21 eV.", "For light polarised in the direction in which the crystal conducts best, the ε₂ of the transitions between bands is already over 1 at 0.3 eV, the lowest energy that is looked at, so no onset is given.", "At 633 nm, depending on the polarisation, the reflectance runs from 84 to 87%, a contrast of 3 points.", "The absorption of a small sphere of it in water has no strong, clear peak between 0.5 and 5 eV, but rises to 98 μm² per μm³ by 5 eV. The sphere's plasmon needs ε₁ near −3.5 and a small ε₂.", "From 6.37 eV to 7.10 eV, ε₁ is negative for one polarisation and positive for another, and that is the widest of several such stretches. But to count as hyperbolic it has to be larger in size than ε₂ in both, and no such range is 0.05 eV wide. Within that stretch it comes nearest at 6.46 eV, where ε is −0.07 + 3.4i at 35° from a and 0.08 + 3.5i at 25° from c."]}, "run_times": {"this_property": ["r²SCAN single point with independent-particle optics (7 atoms, 576 k-points, 96 bands, k·p interpolation between the k-points): 1.7 min on 4 vCPUs (AMD EPYC)."]}}